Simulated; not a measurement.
{"formula": "V3Te4Se2", "space_group": "C2/m", "property": "band gap", "method": {"name": "HSE06, without phonons or spin–orbit coupling", "program": "dft", "known_error": "In our tests HSE06 left no gap in two magnets that are measured to have one of about 1 eV or more."}, "notes": ["The calculation keeps the crystal's symmetry, so it could miss a gap that needs orbitals or charges to order, or atoms to pair.", "The remaining notes are on the crystal's structure and ground state.", "Without a U, r²SCAN+rVV10 can turn an insulating sulfide or selenide with moments into a metal, as r²SCAN did GaV₄S₈ in our tests, though most such metals had no gap in HSE06 either.", "r²SCAN+rVV10 can give a metal moments that are too large, or that the real one lacks, and can choose the wrong order.", "r²SCAN's large moments on V made several metals' volumes over 5% too large in our tests."], "caution": "The crystal's structure or ground state is in some doubt; see the notes after the results.", "structure": {"cell": {"a": 14.376, "b": 3.684, "c": 8.616, "beta": 105.41}, "sites": [["V", "2a", 0, 0, 0], ["V", "4i", 0.3606, 0, 0.7036], ["Te", "4i", 0.2913, 0, 0.3713], ["Te", "4i", 0.3598, 0, 0.0028], ["Se", "4i", 0.027, 0, 0.3031]], "relaxed_in": "r²SCAN+rVV10", "starting_structure": "a calculated one, made by putting other elements into a structure from the Materials Project or the Crystallography Open Database and relaxing it with the learned potential PET-OMat"}, "values": {"band_gap_eV": 0.0}, "ground_state": {"method": "r²SCAN+rVV10", "program": "dft", "energy_above_hull_meV_per_atom": 95, "band_gap_eV": 0.0, "band_gap_with_spin_orbit_eV": 0.0, "magnetic_order": "ferromagnetic", "kind_of_order_is_decided_in_this_method": false}, "notes_on_the_results": {"notes": ["Neither spin has a gap at the Fermi level in HSE06.", "The remaining notes are on the crystal's structure and ground state.", "The magnetic order is undecided, since the lowest states are too close to rank with confidence."]}, "run_times": {"this_property": ["HSE06 single point with band energies, 2 runs (9 atoms, 80 k-points, bands at 10 k-points, spin-polarised): 90 s to 2.5 min each on 16 vCPUs (AMD EPYC).", "PBEsol+U single point, 5 runs (9 atoms, 15 k-points, spin-polarised): 9 to 29 s each on 4 vCPUs, summing to 87 s.", "PBEsol+U search for the lowest filling of the orbitals (9 atoms, 15 k-points, spin-polarised, light settings): 70 s on 4 vCPUs (Intel Xeon Platinum 8488C).", "PBEsol+U single point (9 atoms, 15 k-points, spin-polarised): 10 s on 4 vCPUs (Intel Xeon Platinum 8488C).", "Together these used 75 vCPU-minutes."]}}